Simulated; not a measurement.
{"formula": "Ba7Ca2Mn3Cr2O20", "space_group": "C2/m", "property": "orbital make-up of the electronic states", "method": {"name": "r²SCAN+U (U = 1.7 eV on Mn and 1 eV on Cr), with Löwdin's projections of the states", "program": "our DFT code", "known_error": "In our tests on eleven compounds of Cr to Ni, VASP's U, which acts on other orbitals than our DFT code's, gave the d states 1 to 9 points more of the valence edge, in one made the lowest empty state another band's, and moved the d states' centre up by up to 0.4 eV and the anion's p down by up to 0.6 in the five where those were compared, while another choice of orbitals often changes a share by 10 to 60% of itself."}, "notes": ["Our DFT code projects the states on free atoms' orbitals, made orthogonal by Löwdin's method, and our own script averages over energy, so counts and shares are approximate.", "A shell's centre is the mean energy of the middle 80% of its filled states, over all its element's atoms, and its marks are the means around their 10% and 90% points. Its count includes its share of the bonds, so a formally empty shell has one too.", "What a shell has below the lowest energy that is counted, as in the 2s bands of N, O and F, is left out, so its count can be short.", "Energies are from the valence-band top, and states are counted down to −12 eV, or −17 for Ba 5p. A shell may have gaps between its marks, so its centre is a mean and needn't be a level. Weight in a distant band can pull a mark far out, and the centre too.", "The U lowers the filled states of the shell that it acts on and raises the empty ones, so these figures depend on its size.", "The shares of the highest filled and the lowest empty state are means over any states that are degenerate with them. Those within 0.3 eV can differ, since a flatter band nearby can outweigh that state.", "The rest of the states lies in shells that aren't named, such as most elements' outer s, or in no orbital, as between the atoms. Most metals' empty p shells aren't projected on, so their neighbours' counts and shares take in part of that weight.", "The empty d shells of Ba and Ca are projected on for the shares, and not for the counts.", "The d shells of Ba and Ca are wide enough to take in part of the neighbours' states, so their weight in the filled states can be too high.", "These states are calculated without spin–orbit coupling, which would split Ba 5p.", "The remaining notes are on the crystal's structure and ground state.", "In our tests on oxides, the gap in r²SCAN with a U missed measured ones by 0.5 eV on average, and was about as often too wide as too narrow.", "r²SCAN+U can choose the wrong magnetic order, or give one to a crystal that really has none.", "With a U, an order of the d orbitals can distort a crystal far more than it really does."], "caution": "The crystal's structure or ground state is in some doubt; see the notes after the results.", "structure": {"cell": {"a": 10.091, "b": 5.83, "c": 17.488, "beta": 101.14}, "sites": [["Ba", "2a", 0, 0, 0], ["Ba", "4i", 0.1456, 0, 0.437], ["Ba", "4i", 0.2271, 0, 0.6801], ["Ba", "4i", 0.388, 0, 0.1652], ["Ca", "4i", 0.0739, 0, 0.2235], ["Mn", "2d", 0, 0.5, 0.5], ["Mn", "4i", 0.4508, 0, 0.3529], ["Cr", "4i", 0.303, 0, 0.909], ["O", "4i", 0.1317, 0, 0.8743], ["O", "4i", 0.278, 0, 0.293], ["O", "4i", 0.3289, 0, 0.0059], ["O", "4i", 0.3769, 0, 0.5698], ["O", "8j", 0.0072, 0.2708, 0.293], ["O", "8j", 0.0966, 0.2804, 0.5698], ["O", "8j", 0.1289, 0.2649, 0.1271]], "relaxed_in": "r²SCAN+U (U = 1.7 eV on Mn and 1 eV on Cr)", "starting_structure": "a calculated one from the Materials Project"}, "values": {"filled_shells": {"Ba 5p": {"electrons_per_atom": 5.9, "centre_eV": -11.48, "lower_mark_eV": -12.3, "upper_mark_eV": -10.4}, "Mn 3d": {"electrons_per_atom": 4.8, "centre_eV": -3.84, "lower_mark_eV": -5.4, "upper_mark_eV": -1.1}, "Cr 3d": {"electrons_per_atom": 4.0, "centre_eV": -4.99, "lower_mark_eV": -5.7, "upper_mark_eV": -1.5}, "O 2p": {"electrons_per_atom": 5.1, "centre_eV": -2.96, "lower_mark_eV": -5.1, "upper_mark_eV": -0.9}}, "shares_within_0.3_eV_of_the_valence_band_top_percent": {"Cr 3d": 46, "O 2p": 46, "Ba 5d": 3, "Ca 3d": 1, "the rest": 4}, "shares_within_0.3_eV_of_the_conduction_band_bottom_percent": {"Cr 3d": 56, "O 2p": 36, "Ba 5d": 3, "Ca 3d": 1, "the rest": 5}, "shares_of_the_highest_filled_state_percent": {"O 2p": 49, "Cr 3d": 44, "Ba 5d": 2, "Ca 3d": 1, "the rest": 4}, "shares_of_the_lowest_empty_state_percent": {"Cr 3d": 56, "O 2p": 33, "Ba 5d": 3, "Ca 3d": 1, "the rest": 6}}, "ground_state": {"method": "r²SCAN+U", "program": "our DFT code", "energy_above_hull_meV_per_atom": 0, "magnetic_order": "antiferromagnetic"}, "notes_on_the_results": {"notes": ["The highest energy at which Ba 5p holds most of the states is −10.86 eV, and the next band begins 4.95 eV above that.", "The remaining notes are on the crystal's structure and ground state.", "The crystal's relaxation began in space group R-3m with 34 atoms in the primitive cell, and didn't keep that symmetry.", "The electrons with a U may settle in several states, and this is the lowest that a search found in this cell."]}, "run_times": {"this_property": ["Our DFT code, r²SCAN+U single point with density of states, 2 runs (68 atoms, 75 k-points, 600-point k-mesh for the density of states, spin-polarised): 40 to 46 min each on 16 vCPUs (AMD EPYC).", "Of these, the runs added for the analysis of the shells (methods run: r²SCAN+U) used 11 vCPU-hours.", "Of these, the runs added for the analysis of the band edges (methods run: r²SCAN+U) used 12 vCPU-hours.", "A calculation may also rest on runs that weren't added for it."]}}